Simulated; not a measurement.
{"material": "amorphous SiO₂/largely crystalline HfO₂ with an oxide layer of 75% Li and 25% Na", "family": "dipole layers between amorphous silica and largely crystalline hafnia", "design": {"dopant": "Li", "codopant": "Na", "share": 25}, "added_cations_1e14_per_cm2": {"Li": 5.44, "Na": 1.81}, "method": "Learned potentials made this structure. NEP89 quenched the two films, and PET-MAD relaxed them, and then, with every mass set to 25 u, melted the middle of the stack at 5000 K, held it at 3200 K for 4.5 ps, cooled it to 1400 K in 9 ps and then to 100 K, and relaxed it. r²SCAN at 500 eV (PAW, Γ point, dipole correction) then relaxed it for up to 12 steps, towards 0.12 eV/Å. Atoms tagged 0 stayed where the potentials put them, and those tagged 2 moved as one body. The undoped stacks' and crystalline oxides' values were calculated beforehand in the DFT code, with the same PAW files. A threshold shift is the vacuum step of a blank, which is the same stack with a layer of HfO₂, less this stack's.", "check_against_measurements": "This method missed its check: for six elements, differences between mean shifts were 0.32 V off, where 0.25 was allowed and predicting no change gives 0.44. That supports a large change's direction, and not its size. The other quantities are unchecked. No measured shift was compared for Li. No measured shift was compared for Na.", "limits": "There is no silicon channel, gate metal or fixed charge, and the layer was put at the interface by hand. The potentials have no explicit long-range electrostatics. PET-MAD's energies favour large dipoles more than r²SCAN's do, so it probably exaggerates differences between layers. The slab's free faces can set its gap. The melt's height is fixed by an assumed volume for each oxide, which the added thickness mostly repeats.", "note": "This is one small glass. Its step scatters from glass to glass by 0.6 to 1.2 V, depending on the layer, so only the mean of many is a prediction. A state's shares are as the DFT code divides it among the atoms, and another division would give other shares.", "zero_of_the_shifts": "The blank only adds HfO₂ to HfO₂, which should shift nothing, yet its vacuum step lies 0.26 ± 0.05 V from that of the stack with no layer, for an unknown cause. So the zero of these shifts is unsure by about that much, and those from the blank were mostly more negative than the measured ones.", "threshold_shift_of_all_cells_V": {"mean": -1.028, "standard_error": 0.078, "cells": 127, "mean_from_the_stack_with_no_layer": -0.762}, "r2SCAN": {"vacuum_step_hafnia_less_silica_eV": -0.615, "slab_gap_eV": 3.893, "highest_filled_state_shares": {"O": 0.93, "Si": 0.05, "Hf": 0.0, "Li": 0.02, "Na": 0.0}, "lowest_empty_state_shares": {"O": 0.39, "Si": 0.0, "Hf": 0.61, "Li": 0.0, "Na": 0.0}, "threshold_shift_V": -0.269, "largest_force_left_eV_per_angstrom": 0.557, "dopants": {"Li": {"effective_coordination_number": 2.76, "oxygen_bond_angstrom": 1.901, "share_of_its_oxygens_on_Si": 0.64, "share_of_its_oxygens_on_Hf": 0.5}, "Na": {"effective_coordination_number": 4.26, "oxygen_bond_angstrom": 2.395, "share_of_its_oxygens_on_Si": 0.7, "share_of_its_oxygens_on_Hf": 0.3}}, "Si_O_Si_bridges": 45, "oxygens_on_one_Si": 7, "O_O_bonds": 0}, "structure_from_the_learned_potentials": {"cell_angstrom": [10.5, 10.5, 28.0], "elements": "O Si O O O O Si O O O Si O O Si O O Si Si Si O O Si O O O Si Si O Si O O O Si O O Si Si O O Si O Si O Si O O O O Si Si O O Si O O Si O O Si O O O O O O O Si O O O Si O O O Hf O O O O O Hf O O Hf O O Hf O O O Hf O O O Hf O O O Hf O Hf O O O O O O O O O O O Hf O O Hf Hf Hf O O Hf O O Hf Hf Hf Hf Hf Hf Hf O O O Hf Hf Hf O O O O O O Hf O Li Na Li Na O Li Li Li O Li O O", "tags": "010010001011001101110100101100110100100110001000000100100001011101101111112212221112112212212112212111222112122222112122222121222111111121111212111111111111", "positions_angstrom": [[7.891, 5.193, 6.612], [9.298, 1.883, 10.802], [6.822, 0.282, 8.341], [1.609, 0.13, 8.292], [3.248, 9.205, 12.233], [0.536, 1.276, 6.17], [8.693, 3.921, 7.276], [8.406, 7.182, 8.313], [2.856, 8.59, 14.651], [0.491, 7.145, 8.205], [8.801, 4.724, 10.379], [7.821, 1.819, 10.13], [2.058, 3.404, 5.662], [9.74, 7.282, 9.252], [9.795, 6.019, 10.319], [7.093, 8.993, 10.333], [4.563, 2.6, 8.55], [2.391, 8.122, 13.216], [3.289, 5.278, 11.883], [7.323, 5.104, 10.893], [5.439, 8.671, 8.045], [9.87, 8.3, 13.933], [3.94, 5.146, 5.523], [1.858, 6.798, 5.932], [2.975, 5.602, 10.306], [4.308, 0.776, 6.222], [6.025, 6.024, 11.233], [0.747, 8.395, 12.946], [6.03, 9.64, 9.195], [7.02, 7.79, 6.139], [5.906, 9.719, 12.524], [3.956, 1.166, 12.191], [7.302, 1.797, 8.608], [10.065, 8.645, 9.956], [4.41, 7.724, 5.777], [0.564, 7.515, 6.609], [7.108, 8.715, 11.972], [9.622, 7.086, 5.981], [4.414, 2.258, 5.473], [3.165, 2.318, 11.327], [1.93, 1.584, 10.54], [1.221, 1.483, 9.094], [6.127, 2.892, 8.648], [3.434, 6.524, 6.259], [4.911, 5.214, 12.095], [3.928, 3.719, 7.596], [5.436, 10.142, 5.864], [4.317, 1.161, 7.813], [8.194, 6.815, 6.732], [3.628, 3.622, 6.007], [8.135, 2.38, 7.324], [2.728, 6.528, 12.783], [0.884, 2.815, 6.591], [3.536, 6.479, 7.869], [10.163, 1.568, 9.426], [1.424, 10.497, 6.67], [8.848, 4.271, 8.836], [2.868, 0.084, 5.934], [5.616, 8.594, 6.428], [9.452, 3.501, 11.23], [0.703, 9.109, 6.351], [6.528, 7.207, 12.227], [2.774, 3.717, 12.093], [4.858, 10.23, 10.174], [10.112, 3.799, 6.502], [4.055, 2.766, 10.051], [3.719, 6.858, 9.45], [1.507, 2.741, 8.107], [5.299, 6.622, 9.912], [8.572, 8.686, 12.76], [4.495, 10.141, 11.764], [3.007, 8.194, 9.752], [10.112, 4.118, 14.956], [6.476, 8.649, 18.835], [10.066, 0.67, 20.998], [8.318, 10.054, 20.711], [3.296, 3.212, 18.049], [6.566, 9.732, 22.522], [8.317, 7.331, 20.519], [8.313, 2.081, 20.511], [10.034, 5.436, 16.479], [8.216, 6.323, 16.786], [9.567, 0.846, 11.93], [4.815, 8.585, 22.1], [4.789, 5.733, 16.905], [0.474, 9.16, 17.903], [1.314, 8.586, 22.103], [1.314, 4.808, 20.713], [9.953, 9.691, 14.818], [4.815, 10.055, 20.708], [8.314, 3.332, 22.097], [0.947, 3.883, 17.356], [8.316, 4.806, 20.711], [10.053, 6.445, 18.754], [8.21, 7.43, 18.443], [3.066, 2.039, 22.467], [3.07, 7.291, 22.476], [0.983, 1.328, 16.537], [6.565, 5.92, 21.002], [2.955, 0.874, 18.907], [1.429, 2.135, 18.364], [6.26, 3.145, 17.936], [4.813, 4.807, 20.712], [6.562, 7.292, 22.47], [6.564, 2.04, 22.465], [3.05, 6.072, 18.896], [1.388, 6.369, 16.759], [4.811, 7.332, 20.516], [6.585, 0.819, 18.903], [4.813, 2.081, 20.511], [10.062, 2.038, 22.47], [1.314, 10.056, 20.71], [3.065, 0.67, 20.996], [1.312, 7.334, 20.521], [8.449, 8.989, 17.192], [8.151, 2.236, 18.317], [8.316, 8.584, 22.102], [2.892, 4.922, 17.067], [3.064, 9.732, 22.523], [1.312, 2.083, 20.513], [4.814, 3.332, 22.097], [10.067, 9.731, 22.526], [10.062, 7.289, 22.479], [1.5, 7.582, 18.398], [10.064, 5.922, 21.005], [1.195, 2.911, 15.161], [1.313, 3.334, 22.099], [6.567, 0.669, 20.995], [3.064, 5.922, 21.004], [6.582, 9.906, 17.265], [1.428, 1.609, 13.789], [4.956, 0.562, 16.825], [10.032, 1.243, 18.755], [6.765, 4.846, 16.925], [4.881, 7.378, 18.266], [4.739, 1.801, 18.324], [6.564, 4.48, 22.525], [6.626, 6.084, 18.84], [8.172, 0.964, 16.777], [8.7, 3.936, 17.456], [2.771, 4.064, 15.283], [10.064, 4.479, 22.527], [9.949, 10.34, 16.754], [3.063, 4.48, 22.527], [3.737, 9.173, 16.242], [1.325, 4.996, 8.987], [9.854, 9.541, 11.474], [5.359, 6.623, 14.691], [6.82, 4.676, 15.053], [1.414, 8.918, 9.535], [2.669, 0.261, 13.864], [10.421, 0.638, 13.494], [3.239, 8.482, 18.007], [8.376, 4.418, 14.158], [9.78, 6.942, 14.742], [5.534, 8.347, 16.524]]}, "structure_after_r2SCAN": {"cell_angstrom": [10.5, 10.5, 28.0], "elements": "O Si O O O O Si O O O Si O O Si O O Si Si Si O O Si O O O Si Si O Si O O O Si O O Si Si O O Si O Si O Si O O O O Si Si O O Si O O Si O O Si O O O O O O O Si O O O Si O O O Hf O O O O O Hf O O Hf O O Hf O O O Hf O O O Hf O O O Hf O Hf O O O O O O O O O O O Hf O O Hf Hf Hf O O Hf O O Hf Hf Hf Hf Hf Hf Hf O O O Hf Hf Hf O O O O O O Hf O Li Na Li Na O Li Li Li O Li O O", "tags": "010010001011001101110100101100110100100110001000000100100001011101101111112212221112112212212112212111222112122222112122222121222111111121111212111111111111", "positions_angstrom": [[7.891, 5.193, 6.612], [9.295, 1.981, 10.776], [6.822, 0.282, 8.341], [1.609, 0.13, 8.292], [3.524, 9.147, 12.04], [0.536, 1.276, 6.17], [8.693, 3.921, 7.276], [8.406, 7.182, 8.313], [2.675, 9.039, 14.39], [0.491, 7.145, 8.205], [8.765, 4.785, 10.352], [7.819, 1.817, 10.134], [2.058, 3.404, 5.662], [9.74, 7.282, 9.252], [9.775, 6.056, 10.341], [7.124, 8.974, 10.256], [4.563, 2.6, 8.55], [2.466, 8.311, 12.998], [3.248, 5.403, 11.833], [7.268, 5.162, 10.78], [5.439, 8.671, 8.045], [10.03, 8.407, 13.44], [3.94, 5.146, 5.523], [1.858, 6.798, 5.932], [2.899, 5.869, 10.31], [4.308, 0.776, 6.222], [5.984, 6.068, 11.148], [0.896, 8.513, 12.463], [6.03, 9.64, 9.195], [7.02, 7.79, 6.139], [6.068, 9.816, 12.48], [4.17, 1.239, 12.168], [7.302, 1.797, 8.608], [10.03, 8.689, 9.875], [4.41, 7.724, 5.777], [0.564, 7.515, 6.609], [7.123, 8.716, 11.878], [9.622, 7.086, 5.981], [4.414, 2.258, 5.473], [2.998, 2.271, 11.484], [1.908, 1.445, 10.529], [1.221, 1.483, 9.094], [6.127, 2.892, 8.648], [3.434, 6.524, 6.259], [4.872, 5.261, 11.999], [3.928, 3.719, 7.596], [5.436, 10.142, 5.864], [4.317, 1.161, 7.813], [8.194, 6.815, 6.732], [3.628, 3.622, 6.007], [8.135, 2.38, 7.324], [2.835, 6.671, 12.822], [0.884, 2.815, 6.591], [3.536, 6.479, 7.869], [10.155, 1.66, 9.406], [1.424, 10.497, 6.67], [8.848, 4.271, 8.836], [2.868, 0.084, 5.934], [5.616, 8.594, 6.428], [9.364, 3.575, 11.258], [0.703, 9.109, 6.351], [6.498, 7.244, 12.158], [2.633, 3.891, 11.901], [4.936, 10.32, 10.14], [10.112, 3.799, 6.502], [3.921, 2.711, 10.039], [3.696, 7.021, 9.396], [1.507, 2.741, 8.107], [5.266, 6.733, 9.868], [8.643, 8.703, 12.471], [4.653, 10.253, 11.726], [3.031, 8.404, 9.538], [10.203, 4.208, 14.214], [6.521, 8.776, 18.045], [10.092, 0.782, 20.212], [8.345, 10.166, 19.925], [3.334, 3.343, 17.355], [6.593, 9.844, 21.736], [8.343, 7.442, 19.733], [8.34, 2.192, 19.725], [10.084, 5.556, 15.756], [8.226, 6.435, 16.016], [9.619, 0.972, 11.917], [4.842, 8.696, 21.314], [4.845, 5.845, 16.151], [0.382, 9.238, 17.286], [1.341, 8.698, 21.317], [1.341, 4.919, 19.927], [10.17, 9.814, 14.251], [4.841, 10.167, 19.922], [8.341, 3.443, 21.311], [1.021, 3.975, 16.546], [8.342, 4.917, 19.925], [10.08, 6.512, 17.951], [8.257, 7.557, 17.651], [3.093, 2.151, 21.681], [3.096, 7.402, 21.69], [1.102, 1.442, 15.716], [6.592, 6.031, 20.216], [2.982, 0.985, 18.11], [1.485, 2.256, 17.59], [6.288, 3.26, 17.18], [4.84, 4.918, 19.926], [6.588, 7.403, 21.684], [6.591, 2.151, 21.679], [3.101, 6.183, 18.134], [1.473, 6.473, 16.035], [4.838, 7.443, 19.73], [6.591, 0.92, 18.107], [4.84, 2.192, 19.725], [10.088, 2.15, 21.684], [1.341, 10.168, 19.924], [3.091, 0.782, 20.21], [1.338, 7.445, 19.735], [8.444, 9.114, 16.362], [8.157, 2.364, 17.551], [8.343, 8.695, 21.316], [2.954, 5.051, 16.362], [3.09, 9.844, 21.737], [1.338, 2.195, 19.727], [4.84, 3.443, 21.311], [10.093, 9.842, 21.74], [10.089, 7.4, 21.693], [1.535, 7.711, 17.646], [10.091, 6.033, 20.219], [1.306, 3.075, 14.408], [1.34, 3.445, 21.313], [6.594, 0.78, 20.209], [3.09, 6.033, 20.218], [6.599, 10.028, 16.469], [1.954, 1.775, 13.017], [4.923, 0.691, 16.023], [10.073, 1.37, 17.94], [6.81, 4.943, 16.154], [4.924, 7.493, 17.526], [4.768, 1.923, 17.557], [6.591, 4.591, 21.739], [6.665, 6.217, 18.072], [8.19, 1.102, 16.013], [8.741, 4.039, 16.703], [2.888, 4.154, 14.591], [10.091, 4.59, 21.741], [9.969, 10.492, 16.11], [3.09, 4.591, 21.741], [3.778, 9.443, 15.811], [1.489, 4.97, 8.92], [9.403, 9.82, 11.063], [5.33, 6.727, 14.089], [6.91, 4.642, 14.315], [1.388, 9.02, 9.643], [3.067, 0.506, 13.995], [11.092, 0.423, 12.854], [3.275, 8.634, 17.425], [8.416, 3.996, 13.552], [9.995, 7.05, 14.24], [5.495, 8.486, 15.78]]}, "run_times": ["melt and quench of 2 cells with the learned potential PET-MAD, 64 runs (156 atoms): 2,222 to 4,991 s each on 4 vCPUs (AMD EPYC, Intel Xeon).", "r²SCAN relaxation, 127 runs (156 atoms): 95 to 758 s each on 16 vCPUs (AMD EPYC, Intel Xeon).", "HSE06 single point, 4 runs (156 atoms): 324 to 595 s each on 16 vCPUs (AMD EPYC, Intel Xeon)."]}